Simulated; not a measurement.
{"material": "amorphous SiO₂/largely crystalline HfO₂ with an oxide layer of 50% Ba and 50% Mg", "family": "dipole layers between amorphous silica and largely crystalline hafnia", "design": {"dopant": "Ba", "codopant": "Mg", "share": 50}, "added_cations_1e14_per_cm2": {"Ba": 3.63, "Mg": 3.63}, "method": "Learned potentials made this structure. NEP89 quenched the two films, and PET-MAD relaxed them, and then, with every mass set to 25 u, melted the middle of the stack at 5000 K, held it at 3200 K for 4.5 ps, cooled it to 1400 K in 9 ps and then to 100 K, and relaxed it. r²SCAN at 500 eV (PAW, Γ point, dipole correction) then relaxed it for up to 12 steps, towards 0.12 eV/Å. Atoms tagged 0 stayed where the potentials put them, and those tagged 2 moved as one body. The undoped stacks' and crystalline oxides' values were calculated beforehand in the DFT code, with the same PAW files. A threshold shift is the vacuum step of a blank, which is the same stack with a layer of HfO₂, less this stack's.", "check_against_measurements": "This method missed its check: for six elements, differences between mean shifts were 0.32 V off, where 0.25 was allowed and predicting no change gives 0.44. That supports a large change's direction, and not its size. The other quantities are unchecked. No measured shift was compared for Ba.", "limits": "There is no silicon channel, gate metal or fixed charge, and the layer was put at the interface by hand. The potentials have no explicit long-range electrostatics. PET-MAD's energies favour large dipoles more than r²SCAN's do, so it probably exaggerates differences between layers. The slab's free faces can set its gap. The melt's height is fixed by an assumed volume for each oxide, which the added thickness mostly repeats.", "note": "This is one small glass. Its step scatters from glass to glass by 0.6 to 1.2 V, depending on the layer, so only the mean of many is a prediction. A state's shares are as the DFT code divides it among the atoms, and another division would give other shares.", "zero_of_the_shifts": "The blank only adds HfO₂ to HfO₂, which should shift nothing, yet its vacuum step lies 0.26 ± 0.05 V from that of the stack with no layer, for an unknown cause. So the zero of these shifts is unsure by about that much, and those from the blank were mostly more negative than the measured ones.", "threshold_shift_of_all_cells_V": {"mean": -0.983, "standard_error": 0.074, "cells": 128, "mean_from_the_stack_with_no_layer": -0.718}, "r2SCAN": {"vacuum_step_hafnia_less_silica_eV": -0.735, "slab_gap_eV": 3.81, "highest_filled_state_shares": {"Si": 0.03, "O": 0.95, "Hf": 0.0, "Mg": 0.01, "Ba": 0.0}, "lowest_empty_state_shares": {"Si": 0.0, "O": 0.4, "Hf": 0.6, "Mg": 0.0, "Ba": 0.0}, "threshold_shift_V": -1.57, "largest_force_left_eV_per_angstrom": 0.1, "dopants": {"Ba": {"effective_coordination_number": 4.67, "oxygen_bond_angstrom": 2.679, "share_of_its_oxygens_on_Si": 0.79, "share_of_its_oxygens_on_Hf": 0.32}, "Mg": {"effective_coordination_number": 4.72, "oxygen_bond_angstrom": 2.086, "share_of_its_oxygens_on_Si": 0.62, "share_of_its_oxygens_on_Hf": 0.57}}, "Si_O_Si_bridges": 40, "oxygens_on_one_Si": 16, "O_O_bonds": 0}, "structure_from_the_learned_potentials": {"cell_angstrom": [10.5, 10.5, 29.0], "elements": "Si O Si Si Si O O Si O O Si O O O O O Si O Si O O O O Si O Si Si O O O O Si O O O Si Si Si O O O Si Si Si Si O Si O O O O O O Si O O Si O O O O O O O O O Si O O Si O O Hf Hf O O O O Hf O Hf O O O O O O O Hf O O O O Hf Hf O O O Hf Hf O O Hf Hf O O O Hf O O O O O O O Hf Hf O Hf O O O O O O O O Hf O Hf O Hf Hf O O Hf O Hf O Hf O Hf Hf O Mg Ba Mg Ba O Mg Ba O Mg O Ba O O O O O", "tags": "0001010000011000011101010110001101000011101101101010110000110100111010112122212111221112112122221221222122112211222122111122111212112112212211111111111111111111", "positions_angstrom": [[4.517, 4.554, 6.218], [3.075, 4.313, 6.911], [4.161, 9.939, 6.235], [7.68, 8.64, 14.749], [8.043, 7.101, 6.3], [4.242, 0.856, 10.238], [4.951, 3.144, 5.561], [3.866, 0.668, 8.716], [1.1, 3.578, 8.578], [8.564, 9.489, 8.666], [5.426, 1.963, 6.578], [9.752, 3.467, 10.512], [8.307, 1.362, 12.813], [9.339, 2.092, 8.306], [1.422, 2.11, 6.47], [8.844, 5.83, 5.704], [1.598, 0.598, 7.051], [6.442, 8.952, 13.772], [4.185, 0.504, 11.855], [7.528, 7.588, 10.338], [9.036, 8.365, 6.362], [7.433, 5.1, 11.623], [6.899, 2.22, 7.144], [9.0, 10.465, 12.605], [2.257, 0.732, 8.53], [6.691, 6.372, 10.974], [8.705, 8.661, 10.087], [7.51, 6.721, 7.798], [4.508, 1.939, 7.932], [8.569, 0.456, 6.409], [1.359, 9.322, 14.087], [0.311, 7.194, 11.38], [5.689, 4.797, 7.324], [2.076, 7.369, 15.487], [2.621, 10.382, 6.015], [6.006, 6.187, 8.097], [9.541, 4.578, 6.419], [8.461, 1.982, 6.925], [5.671, 6.974, 12.117], [5.784, 5.901, 9.669], [1.517, 8.304, 11.702], [9.264, 9.726, 7.199], [3.678, 7.884, 15.426], [0.766, 8.326, 15.246], [1.624, 3.633, 7.025], [2.617, 0.249, 12.283], [1.403, 9.679, 12.515], [5.227, 0.574, 5.763], [10.146, 7.934, 10.027], [0.638, 4.596, 6.16], [9.605, 7.083, 12.427], [5.017, 7.252, 7.376], [8.408, 9.771, 11.245], [5.26, 8.358, 12.871], [9.304, 4.631, 8.053], [4.519, 5.859, 5.227], [5.155, 7.275, 5.75], [0.322, 10.137, 7.244], [8.907, 9.537, 14.011], [4.896, 9.546, 11.853], [6.736, 7.377, 5.366], [0.301, 9.472, 16.287], [4.384, 8.617, 5.328], [4.37, 9.854, 7.874], [0.846, 5.673, 11.246], [0.1, 0.094, 12.247], [0.101, 3.377, 14.842], [8.979, 3.137, 5.903], [4.015, 7.984, 13.818], [10.008, 3.449, 8.938], [4.778, 1.785, 12.558], [4.267, 6.494, 15.969], [3.805, 2.957, 22.253], [1.955, 6.73, 19.613], [9.048, 1.546, 21.768], [3.807, 1.585, 23.728], [2.058, 4.075, 21.951], [3.783, 2.759, 20.064], [0.306, 2.96, 22.248], [3.644, 3.806, 16.151], [5.516, 1.439, 19.71], [1.971, 2.688, 18.087], [5.554, 1.546, 21.767], [3.803, 6.845, 23.698], [0.298, 5.434, 19.844], [0.282, 0.237, 19.926], [9.165, 0.194, 17.951], [2.06, 9.332, 21.939], [5.682, 6.866, 19.581], [7.333, 4.574, 16.381], [7.306, 4.405, 23.772], [9.349, 5.506, 17.804], [3.802, 4.403, 23.773], [0.309, 8.215, 22.219], [5.554, 5.553, 23.337], [9.054, 4.072, 21.956], [5.67, 8.321, 18.192], [3.811, 9.641, 23.757], [9.058, 0.29, 23.345], [0.37, 9.373, 18.394], [5.553, 4.073, 21.961], [0.308, 4.405, 23.766], [7.308, 8.212, 22.224], [3.817, 3.776, 18.088], [0.305, 6.845, 23.691], [5.551, 6.8, 21.745], [3.989, 0.204, 19.493], [9.12, 6.647, 19.584], [5.563, 9.33, 21.942], [2.058, 6.805, 21.741], [9.409, 4.368, 14.178], [5.178, 5.18, 18.596], [7.303, 1.587, 23.729], [0.31, 9.642, 23.757], [0.308, 1.586, 23.718], [9.06, 1.451, 19.592], [3.81, 8.212, 22.221], [7.303, 6.845, 23.7], [7.197, 4.026, 18.296], [3.806, 7.593, 20.061], [9.016, 2.962, 18.214], [7.293, 2.736, 20.124], [9.05, 6.801, 21.742], [7.312, 9.642, 23.763], [7.409, 5.54, 19.613], [2.29, 5.246, 18.216], [1.97, 0.081, 18.016], [2.057, 5.553, 23.33], [9.123, 8.083, 18.152], [7.303, 2.959, 22.254], [5.616, 2.618, 18.044], [9.013, 5.683, 15.774], [9.055, 5.553, 23.332], [1.932, 8.026, 18.165], [7.406, 8.023, 20.081], [5.561, 0.291, 23.346], [2.061, 1.548, 21.766], [0.332, 4.035, 18.367], [9.058, 9.33, 21.94], [2.061, 0.291, 23.343], [7.146, 0.26, 19.452], [2.08, 1.308, 19.593], [7.482, 9.23, 18.188], [3.82, 9.286, 16.168], [9.298, 0.281, 15.908], [7.102, 2.416, 11.04], [9.386, 5.134, 12.16], [2.424, 1.155, 15.596], [1.372, 3.248, 13.876], [3.646, 9.199, 18.154], [1.817, 3.307, 11.464], [0.492, 4.407, 16.152], [2.417, 5.462, 16.154], [10.202, 1.933, 15.435], [5.587, 4.925, 14.591], [7.605, 9.512, 16.137], [7.628, 7.042, 15.05], [0.3, 2.736, 20.061], [10.163, 7.192, 15.226], [0.3, 7.985, 20.107]]}, "structure_after_r2SCAN": {"cell_angstrom": [10.5, 10.5, 29.0], "elements": "Si O Si Si Si O O Si O O Si O O O O O Si O Si O O O O Si O Si Si O O O O Si O O O Si Si Si O O O Si Si Si Si O Si O O O O O O Si O O Si O O O O O O O O O Si O O Si O O Hf Hf O O O O Hf O Hf O O O O O O O Hf O O O O Hf Hf O O O Hf Hf O O Hf Hf O O O Hf O O O O O O O Hf Hf O Hf O O O O O O O O Hf O Hf O Hf Hf O O Hf O Hf O Hf O Hf Hf O Mg Ba Mg Ba O Mg Ba O Mg O Ba O O O O O", "tags": "0001010000011000011101010110001101000011101101101010110000110100111010112122212111221112112122221221222122112211222122111122111212112112212211111111111111111111", "positions_angstrom": [[4.517, 4.554, 6.218], [3.075, 4.313, 6.911], [4.161, 9.939, 6.235], [8.094, 8.761, 14.705], [8.043, 7.101, 6.3], [4.369, 0.909, 10.183], [4.951, 3.144, 5.561], [3.866, 0.668, 8.716], [1.1, 3.578, 8.578], [8.564, 9.489, 8.666], [5.426, 1.963, 6.578], [9.806, 3.513, 10.511], [8.644, 1.422, 12.776], [9.339, 2.092, 8.306], [1.422, 2.11, 6.47], [8.844, 5.83, 5.704], [1.598, 0.598, 7.051], [6.809, 9.022, 13.757], [4.462, 0.538, 11.78], [7.718, 7.567, 10.312], [9.036, 8.365, 6.362], [7.563, 5.098, 11.589], [6.899, 2.22, 7.144], [9.316, 10.522, 12.518], [2.257, 0.732, 8.53], [6.844, 6.389, 10.953], [8.852, 8.682, 10.072], [7.51, 6.721, 7.798], [4.508, 1.939, 7.932], [8.569, 0.456, 6.409], [1.689, 9.441, 13.97], [0.501, 7.23, 11.243], [5.689, 4.797, 7.324], [2.542, 7.573, 15.462], [2.621, 10.382, 6.015], [6.006, 6.187, 8.097], [9.541, 4.578, 6.419], [8.461, 1.982, 6.925], [5.92, 7.058, 12.136], [5.85, 5.948, 9.69], [1.72, 8.306, 11.608], [9.264, 9.726, 7.199], [4.124, 8.109, 15.323], [1.214, 8.484, 15.186], [1.624, 3.633, 7.025], [2.922, 0.228, 12.178], [1.678, 9.706, 12.393], [5.227, 0.574, 5.763], [10.318, 8.015, 9.922], [0.638, 4.596, 6.16], [9.793, 7.08, 12.279], [5.017, 7.252, 7.376], [8.611, 9.801, 11.226], [5.619, 8.512, 12.815], [9.304, 4.631, 8.053], [4.519, 5.859, 5.227], [5.155, 7.275, 5.75], [0.322, 10.137, 7.244], [9.302, 9.601, 13.905], [5.336, 9.668, 11.726], [6.736, 7.377, 5.366], [0.795, 9.65, 16.213], [4.384, 8.617, 5.328], [4.37, 9.854, 7.874], [1.034, 5.722, 11.027], [0.391, 0.127, 12.064], [0.598, 3.528, 14.707], [8.979, 3.137, 5.903], [4.298, 8.317, 13.7], [10.008, 3.449, 8.938], [5.07, 1.803, 12.495], [4.78, 6.713, 15.752], [4.398, 3.204, 22.138], [2.539, 6.966, 19.494], [9.641, 1.793, 21.652], [4.4, 1.832, 23.612], [2.65, 4.322, 21.835], [4.364, 3.009, 19.947], [0.899, 3.208, 22.133], [4.206, 4.015, 16.025], [6.082, 1.675, 19.603], [2.551, 2.921, 17.963], [6.146, 1.794, 21.652], [4.396, 7.092, 23.583], [0.885, 5.671, 19.738], [0.848, 0.487, 19.825], [9.712, 0.422, 17.853], [2.653, 9.579, 21.824], [6.259, 7.101, 19.468], [7.882, 4.74, 16.306], [7.898, 4.652, 23.656], [9.955, 5.747, 17.686], [4.395, 4.65, 23.658], [0.901, 8.462, 22.104], [6.146, 5.8, 23.222], [9.646, 4.319, 21.841], [6.236, 8.548, 18.084], [4.404, 9.888, 23.642], [9.651, 0.538, 23.23], [0.934, 9.61, 18.308], [6.146, 4.32, 21.846], [0.9, 4.652, 23.65], [7.901, 8.459, 22.108], [4.389, 4.001, 17.96], [0.897, 7.092, 23.576], [6.144, 7.047, 21.63], [4.56, 0.449, 19.377], [9.711, 6.882, 19.471], [6.155, 9.577, 21.827], [2.65, 7.052, 21.626], [9.866, 4.479, 14.071], [5.748, 5.414, 18.488], [7.895, 1.834, 23.613], [0.902, 9.89, 23.642], [0.9, 1.833, 23.603], [9.63, 1.691, 19.48], [4.402, 8.46, 22.105], [7.895, 7.092, 23.584], [7.747, 4.245, 18.224], [4.388, 7.836, 19.941], [9.595, 3.204, 18.119], [7.863, 2.986, 20.012], [9.642, 7.048, 21.626], [7.905, 9.889, 23.647], [7.992, 5.792, 19.49], [2.863, 5.48, 18.086], [2.527, 0.317, 17.911], [2.65, 5.8, 23.214], [9.691, 8.318, 18.054], [7.895, 3.206, 22.139], [6.183, 2.843, 17.929], [9.54, 5.822, 15.683], [9.648, 5.8, 23.216], [2.498, 8.263, 18.067], [7.983, 8.266, 19.965], [6.153, 0.538, 23.231], [2.654, 1.796, 21.65], [0.913, 4.268, 18.263], [9.65, 9.577, 21.824], [2.654, 0.538, 23.228], [7.713, 0.508, 19.365], [2.647, 1.556, 19.478], [8.047, 9.458, 18.122], [4.317, 9.495, 16.08], [9.794, 0.453, 15.805], [7.304, 2.363, 11.044], [9.595, 5.129, 12.013], [2.939, 1.337, 15.464], [1.851, 3.407, 13.714], [4.214, 9.421, 18.065], [2.088, 3.456, 11.285], [1.016, 4.563, 16.003], [2.956, 5.642, 16.007], [10.727, 2.079, 15.302], [6.159, 5.071, 14.502], [8.09, 9.69, 16.058], [8.094, 7.174, 15.036], [0.894, 2.982, 19.942], [10.633, 7.346, 15.085], [0.885, 8.226, 19.995]]}, "run_times": ["melt and quench of 2 cells with the learned potential PET-MAD, 64 runs (160 atoms): 2,010 to 4,848 s each on 4 vCPUs (AMD EPYC, Intel Xeon).", "r²SCAN relaxation, 128 runs (160 atoms): 110 to 1,041 s each on 16 vCPUs (AMD EPYC, Intel Xeon).", "HSE06 single point, 4 runs (160 atoms): 398 to 559 s each on 16 vCPUs (AMD EPYC)."]}